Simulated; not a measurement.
{"formula": "MnSn3S6", "space_group": "P2_1/m", "property": "band gap and magnetic moments under pressure", "method": {"name": "r²SCAN, from cells of slightly less and more volume with the shape and atoms relaxed, at 0 K", "program": "dft", "known_error": "In our tests of r²SCAN on nine mostly stiff crystals without moments, the gap's dE/d ln V was on average 1.0 eV from the measured one and its dE/dP 7 meV per GPa, though a soft crystal's error per GPa can be many times that, and those tests say nothing of a magnet's slopes."}, "notes": ["The slopes leave out spin–orbit coupling, which can change them.", "The remaining notes are on the crystal's structure and ground state.", "r²SCAN can choose the wrong magnetic order, or give one to a crystal that really has none."], "caution": "Some of these results are doubtful; see the notes after them.", "structure": {"cell": {"a": 9.229, "b": 3.765, "c": 12.964, "beta": 94.99}, "sites": [["Mn", "2e", 0.044, 0.25, 0.1356], ["Sn", "2e", 0.127, 0.25, 0.6021], ["Sn", "2e", 0.3906, 0.25, 0.377], ["Sn", "2e", 0.6636, 0.25, 0.9606], ["S", "2e", 0.1565, 0.25, 0.9636], ["S", "2e", 0.4091, 0.25, 0.5942], ["S", "2e", 0.5085, 0.25, 0.1168], ["S", "2e", 0.8002, 0.25, 0.8027], ["S", "2e", 0.8561, 0.25, 0.5416], ["S", "2e", 0.8666, 0.25, 0.2699]], "relaxed_in": "r²SCAN", "starting_structure": "a calculated one from the Alexandria database"}, "values": {"gap_slope_with_pressure_meV_per_GPa": 25.4, "gap_slope_with_log_volume_eV": -1.03, "least_direct_gap_slope_with_log_volume_eV": null, "log_moment_slope_with_log_volume": 0.07, "hydrostatic_bulk_modulus_GPa": 40.6}, "ground_state": {"method": "r²SCAN", "program": "dft", "energy_above_hull_meV_per_atom": 56, "band_gap_eV": 0.57, "band_gap_with_spin_orbit_eV": 0.57, "magnetic_order": "antiferromagnetic"}, "notes_on_the_results": {"notes": ["With 2% less and more volume (steps of 0.02 in ln V), and the shape and atoms relaxed, in the same magnetic order, the pressure changes by +0.89 and −0.73 GPa, which is a bulk modulus of 40.6 GPa. Each 1% of volume changes a by 0.27%, b by 0.19% and c by 0.51%, and the angles too.", "The r²SCAN gap changes by +18 meV when squeezed and by −24 meV when stretched, so dE/d ln V is −1.03 eV and dE/dP is 25.4 meV per GPa.", "The least direct gap changes by +27 meV when squeezed and by −37 meV when stretched. Those make no single slope. The squeezed side alone gives a dE/d ln V of −1.35 eV and the stretched side −1.87, and neither counts as a result.", "The integral of the spin density's size, which is 0.48 μB per atom, changes by −0.15% when squeezed and by +0.11% when stretched, so d ln m/d ln V is 0.07.", "The remaining notes are on the crystal's structure and ground state.", "The crystal's relaxation moved far from the starting structure.", "In its magnetic order, a distortion shifts atoms by up to 0.03 Å, which is averaged out in the structure that is given.", "Without a U, the gap in r²SCAN of a compound with moments on an open d shell can be several times too narrow."]}, "run_times": {"this_property": ["r²SCAN relaxation in a fixed cell, 11 runs (40 atoms, 60 k-points, spin-polarised): from 56 s (4 steps) to 2.5 min (6 steps) on 16 vCPUs, summing to 20 min.", "r²SCAN single point with band energies, 3 runs (40 atoms, 60 k-points, bands at 57 k-points, spin-polarised): 81 s to 1.9 min each on 16 vCPUs (AMD EPYC), summing to 4.6 min.", "Together these used 6.6 vCPU-hours."]}}